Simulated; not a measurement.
{"material": "amorphous Al₈₇Ti₁₃ oxide", "nominal_atomic_percent": {"Al": 33.92, "O": 61.01, "Ti": 5.07}, "how_its_cells_were_made": "The learned potential PET-MAD-S 1.6 cooled 6 melts of about 100 atoms (starting temperature 3000 to 3400 K) at 66 to 74 K/ps, with its pressure corrected to DFT's, to 45% of their starting temperature, and then to 300 K in a few ps. VASP, in r²SCAN+rVV10 without spin, then relaxed each glass's atoms and volume at 0 K. Springs kept the hot anions from pairing. So fast a quench leaves more disorder than a real glass has, and the composition may really crystallise or unmix.", "cells": 6, "density": {"method": "The volume that VASP's r²SCAN+rVV10 gave after the learned potential's quench.", "known_error": "It was 4% from the measured density (root mean square) in 45 oxide glasses and dense films.", "g_per_cm3": 3.26}, "thermal_conductivity": {"method": "Calculated by the harmonic theory of Allen and Feldman, in r²SCAN+rVV10 without spin, by our plane-wave PAW DFT code. That relaxed each cell's atoms again at its volume, to 0.003 eV/Å, and found its force constants by perturbation theory, at 500 eV and Γ. They were interpolated to 4×4×4 wavevectors, with the long-ranged forces of the Born charges. A mode's diffusivity sums its couplings to the others by the heat flux, and we gave that sum's delta function a Gaussian's standard deviation of 1.5 meV, which is four spacings of the lower half of the modes. The modes have Bose–Einstein statistics, and the structure is frozen at every temperature. Anharmonicity, the long free paths of sound waves, any electrons' heat and a film's interfaces are left out.", "known_error": "It usually reads low, and it failed its check on films. For about 55 bulk oxide glasses at room temperature, it gave a median 0.8 of the measured value, and 0.65 to 1.1 for eight in ten. About a quarter of those were measured as diffusivities, which we multiplied by our own heat capacities. For 19 oxide and nitride films the median was 0.8 too, but that range was 0.5 to 1.6, and it predicted the changes between one laboratory's films no better than assuming none. In–Zn and In–Ga–Zn oxides read 0.45 to 0.75, and no oxide of Hf or Zr could be checked. Other temperatures are nearly unchecked, and the cold values can be much lower still, as Si₃N₄'s was at 100 K.", "numerical_tests": "In tests on three to fourteen oxide cells each, other k-points, a higher cutoff or HSE06 moved the value at 300 K by under 2%. Twice the atoms moved Al₂O₃'s by 2%, and SiO₂'s by −1 ± 8%. VASP's force constants, with our own sum, agreed within 3% in two cells.", "cautions": ["Some of these results are doubtful; see the notes after them."], "at_300_k_w_per_m_k": 1.48, "its_standard_error_over_the_cells": 0.02, "by_cell_at_300_k_w_per_m_k": {"1": 1.58, "2": 1.44, "3": 1.46, "4": 1.48, "5": 1.45, "6": 1.45}, "thermal_diffusivity_at_300_k_mm2_per_s": 0.594, "by_temperature_w_per_m_k": {"100 K": 0.56, "150 K": 0.891, "200 K": 1.15, "250 K": 1.34, "300 K": 1.48, "400 K": 1.66, "500 K": 1.76, "600 K": 1.83}, "notes_on_the_results": {"cautions": ["In cells 1 and 4, halving or doubling the Gaussian changes the value at 100 K by 12 to 15%."]}}, "minimum_thermal_conductivity": {"method": "Cahill and Pohl's formula, for comparison, with the speeds of sound from Voigt's averages of VASP's r²SCAN+rVV10 elastic constants. For those a learned potential proposed how the ions follow a strain.", "known_error": "For about 75 oxides and nitrides, the value at 300 K was a median 1.0 times the measured one, and 0.7 to 1.6 for eight in ten. Such cells' Young's moduli average about a fifth under the measured ones, so the speeds are probably a tenth low.", "longitudinal_and_transverse_speeds_km_per_s": [7.89, 4.31], "at_300_k_w_per_m_k": 1.4, "at_high_temperature_w_per_m_k": 1.9}, "thermodynamics": {"method": "Our harmonic sums over the same r²SCAN+rVV10 modes of our DFT code, at constant volume.", "known_error": "They weren't checked against measurements. They leave out anharmonicity, expansion, the glass transition and the configurational entropy.", "heat_capacity_j_per_g_k": {"100 K": 0.22, "150 K": 0.39, "200 K": 0.541, "250 K": 0.665, "300 K": 0.763, "400 K": 0.897, "500 K": 0.978, "600 K": 1.03}, "vibrational_entropy_at_300_k_j_per_k_and_mole_of_atoms": 13.5, "zero_point_energy_mev_per_atom": 89.2}, "vibrations": {"method": "Our sums over the same harmonic r²SCAN+rVV10 modes and Allen–Feldman diffusivities of our DFT code, with the cells pooled. A participation ratio is 1 where all atoms share a mode's energy equally.", "known_error": "They weren't checked against measurements. In four cells of various glasses, VASP's wavenumbers agreed within about 5 cm⁻¹ (root mean square). So small a cell describes the lowest band poorly, and overstates a localised mode's participation ratio.", "columns": ["per cent of the modes", "their mean diffusivity in mm²/s", "per cent of the conductivity at 300 K", "their mean participation ratio at Γ", "per cent of the infrared intensity at Γ, by the Born charges of every cell"], "by_wavenumber_per_cm": {"0 to 100": [2.3, 1.415, 8.2, 0.32, 0.4], "100 to 200": [10.9, 0.776, 20.8, 0.46, 2.3], "200 to 300": [15.0, 0.667, 22.9, 0.5, 5.2], "300 to 400": [14.8, 0.614, 18.7, 0.5, 11.0], "400 to 500": [12.5, 0.549, 12.3, 0.48, 12.5], "500 to 600": [11.9, 0.454, 8.1, 0.44, 16.4], "600 to 700": [11.1, 0.322, 4.4, 0.37, 20.6], "700 to 800": [9.4, 0.274, 2.5, 0.3, 17.2], "800 to 900": [7.5, 0.27, 1.5, 0.24, 9.8], "900 to 1000": [4.1, 0.268, 0.7, 0.14, 4.1], "1000 to 1100": [0.5, 0.115, 0.0, 0.04, 0.6]}}, "dielectric_response": {"method": "Perturbation theory in r²SCAN+rVV10 by our DFT code, on a shifted 2×2×2 mesh, with the ions' part from the harmonic modes at Γ. One soft mode can dominate that part in a cell, so these are medians over every cell.", "known_error": "These weren't themselves checked against measurements. In 356 oxide cells both constants were a median 2% above those of a method in VASP, whose static constant erred by about 25% against measured oxides. That one was 1.6 to 1.8 times too high for five of nine films with much La or Zr, and only 0.4 to 0.6 of the four highest measured constants, those of Nb₂O₅, SrTa₂O₆, LaLuO₃ and a bismuth borate.", "electronic_dielectric_constant": 3.13, "static_dielectric_constant": 10.4, "mean_born_charges_e": {"Al": 2.85, "O": -1.93, "Ti": 4.14}}, "run_times": ["r²SCAN+rVV10 relaxation, perturbation theory with a field and Allen–Feldman sums in our DFT code, 6 runs (100 atoms): 340 to 396 s each on 16 vCPUs (AMD EPYC)."]}